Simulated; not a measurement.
{"formula": "HoNiO3", "space_group": "Pnma", "property": "Bader charges", "method": {"name": "r²SCAN+U (U = 2.4 eV on Ni), with Bader's analysis of the density", "program": "our DFT code", "known_error": "In our tests on ten compounds of lanthanides with 4f in the core, our DFT code's charge on the lanthanide was 0.03 to 0.08 e higher than VASP's, and no other element's differed by more."}, "notes": ["A Bader charge is not an oxidation state: in a salt it's usually smaller, and in an alloy it also counts how the atoms share the space.", "Our own script averages the atoms' charges, and gives any maximum of the density on a bond between two like atoms of a non-metal or metalloid to those atoms.", "Electrons between the atoms, as in an electride, count as an atom's unless the density has a maximum there.", "The remaining notes are on the crystal's structure and ground state.", "Ho is calculated as trivalent, with its 4f electrons held in the core, so their moment and levels are left out. Its PAW file is pslibrary's, regenerated with an added f projector that was set by agreement with VASP.", "r²SCAN+U can choose the wrong magnetic order, or give one to a crystal that really has none."], "caution": "The crystal's structure or ground state is in some doubt; see the notes after the results.", "structure": {"cell": {"a": 5.532, "b": 7.362, "c": 5.141}, "sites": [["Ho", "4c", 0.0777, 0.25, 0.4788], ["Ni", "4a", 0, 0, 0], ["O", "4c", 0.4704, 0.25, 0.6036], ["O", "8d", 0.1935, 0.5515, 0.6948]], "relaxed_in": "r²SCAN+U (U = 2.4 eV on Ni)", "starting_structure": "a calculated one from the Materials Project"}, "values": {"mean_charges_e": {"Ho": 2.21, "Ni": 1.43, "O": -1.21}, "mean_basin_volumes_Å3": {"Ho": 12.2, "Ni": 7.3, "O": 10.9}}, "ground_state": {"method": "r²SCAN+U", "program": "our DFT code", "energy_above_hull_meV_per_atom": 0, "magnetic_order_without_4f_moments": "ferromagnetic"}, "notes_on_the_results": {"notes": ["The remaining notes are on the crystal's structure and ground state.", "The crystal comes out as a metal with its U, which suits insulators: a U favours moments, and an order of charges or orbitals that would open a gap can be missed."]}, "run_times": {"this_property": ["Our DFT code, r²SCAN+U single point with Bader charges (20 atoms, 420 k-points, spin-polarised): 63 s on 16 vCPUs (AMD EPYC)."]}}